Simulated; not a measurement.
{"formula": "ZnInGaO4", "space_group": "Cmcm", "property": "infrared spectrum", "method": {"name": "r²SCAN, from the harmonic vibrations at Γ and the Born charges", "program": "dft", "known_error": "In our tests of r²SCAN on 200 measured infrared and Raman lines of 41 crystals, half of the frequencies were within 1.6% and nine in ten within 7%, soft ones worst, but no intensity was compared with a measurement."}, "notes": ["By symmetry, the optical modes are 6Ag + 5B1g + 2B2g + 5B3g, seen in Raman spectra alone; 6B1u + 7B2u + 5B3u, seen in infrared spectra alone; and 3Au, seen in neither.", "The lines are at their harmonic, transverse frequencies. Stability away from Γ wasn't calculated. Intensities are areas, averaged over directions and for a mole of the formula as it's written. A relative one has the largest as 100, and is null where symmetry forbids the line. Brackets give the direction of the field that is absorbed. Only the main shares of the kinetic energy are given. A line with no motion named may still stretch bonds.", "The remaining notes are on the crystal's structure and ground state.", "The gap of an oxide of Zn, Cd, In or tetravalent Sn in r²SCAN is often half the real one."], "caution": "The crystal's structure or ground state is in some doubt; see the notes after the results.", "values": {"infrared_active_lines": 18, "strongest_line_cm-1": 410, "its_intensity_km_per_mol": 972, "total_intensity_km_per_mol": 4181, "highest_polar_longitudinal_frequency_cm-1": 746, "lines": [{"frequency_cm-1": 59, "symmetry": "B3g", "relative_intensity": null, "raman_active": true, "kinetic_energy": "Zn 45%, Ga 37%, O 17%"}, {"frequency_cm-1": 113, "symmetry": "B1g", "relative_intensity": null, "raman_active": true, "kinetic_energy": "Zn 96%"}, {"frequency_cm-1": 114, "symmetry": "B3u (∥ a)", "relative_intensity": 27, "raman_active": false, "kinetic_energy": "O 48%, Zn 47%"}, {"frequency_cm-1": 121, "symmetry": "Au", "relative_intensity": null, "raman_active": false, "kinetic_energy": "O 89%"}, {"frequency_cm-1": 126, "symmetry": "Au", "relative_intensity": null, "raman_active": false, "kinetic_energy": "In 86%"}, {"frequency_cm-1": 128, "symmetry": "B1u (∥ c)", "relative_intensity": 0, "raman_active": false, "kinetic_energy": "In 56%, Zn 29%"}, {"frequency_cm-1": 145, "symmetry": "Ag", "relative_intensity": null, "raman_active": true, "kinetic_energy": "Zn 62%, Ga 30%"}, {"frequency_cm-1": 147, "symmetry": "B1u (∥ c)", "relative_intensity": 0, "raman_active": false, "kinetic_energy": "In 78%, Ga 16%"}, {"frequency_cm-1": 159, "symmetry": "B1g", "relative_intensity": null, "raman_active": true, "kinetic_energy": "Ga 85%"}, {"frequency_cm-1": 160, "symmetry": "B3u (∥ a)", "relative_intensity": 17, "raman_active": false, "kinetic_energy": "O 41%, Zn 26%, Ga 20%"}, {"frequency_cm-1": 208, "symmetry": "B2u (∥ b)", "relative_intensity": 0, "raman_active": false, "kinetic_energy": "Zn 56%, In 30%"}, {"frequency_cm-1": 237, "symmetry": "B2u (∥ b)", "relative_intensity": 0, "raman_active": false, "kinetic_energy": "In 81%, Zn 17%"}, {"frequency_cm-1": 243, "symmetry": "B3u (∥ a)", "relative_intensity": 0, "raman_active": false, "kinetic_energy": "In 47%, Ga 44%"}, {"frequency_cm-1": 257, "symmetry": "B2u (∥ b)", "relative_intensity": 5, "raman_active": false, "kinetic_energy": "In 46%, Ga 43%"}, {"frequency_cm-1": 261, "symmetry": "Ag", "relative_intensity": null, "raman_active": true, "kinetic_energy": "Ga 53%, Zn 32%"}, {"frequency_cm-1": 279, "symmetry": "B1u (∥ c)", "relative_intensity": 4, "raman_active": false, "kinetic_energy": "Zn 41%, Ga 37%, In 17%"}, {"frequency_cm-1": 279, "symmetry": "B3g", "relative_intensity": null, "raman_active": true, "kinetic_energy": "Ga 45%, Zn 42%"}, {"frequency_cm-1": 286, "symmetry": "B1g", "relative_intensity": null, "raman_active": true, "kinetic_energy": "O 93%"}, {"frequency_cm-1": 312, "symmetry": "B2g", "relative_intensity": null, "raman_active": true, "kinetic_energy": "O 100%"}, {"frequency_cm-1": 335, "symmetry": "B2g", "relative_intensity": null, "raman_active": true, "kinetic_energy": "O 100%"}, {"frequency_cm-1": 360, "symmetry": "B3u (∥ a)", "relative_intensity": 34, "raman_active": false, "kinetic_energy": "O 96%", "motion": "stretches Zn–O"}, {"frequency_cm-1": 375, "symmetry": "B1u (∥ c)", "relative_intensity": 68, "raman_active": false, "kinetic_energy": "O 84%"}, {"frequency_cm-1": 380, "symmetry": "B1g", "relative_intensity": null, "raman_active": true, "kinetic_energy": "O 95%", "motion": "stretches Zn–O"}, {"frequency_cm-1": 410, "symmetry": "B2u (∥ b)", "relative_intensity": 100, "raman_active": false, "kinetic_energy": "O 79%", "motion": "stretches Zn–O"}, {"frequency_cm-1": 420, "symmetry": "Au", "relative_intensity": null, "raman_active": false, "kinetic_energy": "O 97%"}, {"frequency_cm-1": 428, "symmetry": "Ag", "relative_intensity": null, "raman_active": true, "kinetic_energy": "O 96%", "motion": "stretches Zn–O"}, {"frequency_cm-1": 480, "symmetry": "B3g", "relative_intensity": null, "raman_active": true, "kinetic_energy": "O 98%"}, {"frequency_cm-1": 496, "symmetry": "Ag", "relative_intensity": null, "raman_active": true, "kinetic_energy": "O 88%"}, {"frequency_cm-1": 504, "symmetry": "B1g", "relative_intensity": null, "raman_active": true, "kinetic_energy": "O 93%", "motion": "stretches Ga–O"}, {"frequency_cm-1": 508, "symmetry": "B3u (∥ a)", "relative_intensity": 61, "raman_active": false, "kinetic_energy": "O 91%", "motion": "stretches Ga–O"}, {"frequency_cm-1": 527, "symmetry": "B3g", "relative_intensity": null, "raman_active": true, "kinetic_energy": "O 88%", "motion": "stretches Zn–O"}, {"frequency_cm-1": 541, "symmetry": "B1u (∥ c)", "relative_intensity": 21, "raman_active": false, "kinetic_energy": "O 88%", "motion": "stretches Zn–O"}, {"frequency_cm-1": 561, "symmetry": "B2u (∥ b)", "relative_intensity": 30, "raman_active": false, "kinetic_energy": "O 96%", "motion": "stretches Zn–O"}, {"frequency_cm-1": 627, "symmetry": "B2u (∥ b)", "relative_intensity": 1, "raman_active": false, "kinetic_energy": "O 96%", "motion": "stretches Ga–O"}, {"frequency_cm-1": 639, "symmetry": "Ag", "relative_intensity": null, "raman_active": true, "kinetic_energy": "O 95%", "motion": "stretches Ga–O"}, {"frequency_cm-1": 657, "symmetry": "B3g", "relative_intensity": null, "raman_active": true, "kinetic_energy": "O 84%, Ga 16%", "motion": "stretches Ga–O"}, {"frequency_cm-1": 664, "symmetry": "B1u (∥ c)", "relative_intensity": 49, "raman_active": false, "kinetic_energy": "O 86%", "motion": "stretches Ga–O"}, {"frequency_cm-1": 696, "symmetry": "Ag", "relative_intensity": null, "raman_active": true, "kinetic_energy": "O 98%", "motion": "stretches Ga–O"}, {"frequency_cm-1": 722, "symmetry": "B2u (∥ b)", "relative_intensity": 11, "raman_active": false, "kinetic_energy": "O 95%", "motion": "stretches Ga–O"}]}, "structure": {"cell": {"a": 5.797, "b": 8.96, "c": 6.419}, "sites": [["Zn", "4c", 0, 0.3383, 0.25], ["In", "4a", 0, 0, 0], ["Ga", "4c", 0, 0.6536, 0.25], ["O", "8f", 0, 0.2367, 0.5119], ["O", "8g", 0.2389, 0.5086, 0.25]], "relaxed_in": "r²SCAN", "starting_structure": "a calculated one from the Alexandria database"}, "ground_state": {"method": "r²SCAN", "program": "dft", "energy_above_hull_meV_per_atom": 62, "magnetic_order": "none"}, "notes_on_the_results": {"notes": ["The Born charges, as means over directions and each element's atoms, are 2.16 for Zn, 3.36 for In, 2.85 for Ga and −2.09 for O.", "The remaining notes are on the crystal's structure and ground state.", "Another structure of this formula, one from the Materials Project in space group R3m, lies 40 meV per atom below the crystal."]}, "run_times": {"this_property": ["r²SCAN DFPT Γ-point phonons, permittivity and Born charges with their ground state (14 atoms, 96 k-points, further k-points of its own for the field's response): 45 s on 16 vCPUs (AMD EPYC)."]}}